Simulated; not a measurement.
{"formula": "RbPtF6", "space_group": "P-1", "property": "relaxed structure and formation energy", "method": {"name": "r²SCAN", "program": "our DFT code", "known_error": "On oxides and halides in our tests, it missed measured formation enthalpies by 0.07 eV per atom and volumes by 1% on average. Its competing phases and elements may have used any of our builds. Put on one zero, their energies agreed within 0.13 meV per atom in nine of ten, but about one magnetic run in fifty ended in another state."}, "notes": ["A learned potential took the relaxation's first steps, and DFT finished it. No distortion of lower symmetry was looked for, except any that an order of spins or orbitals brings, so the crystal may be unstable against one.", "The values with spin–orbit coupling rest on a further run, with no atom moved and the spins started along c. All the others leave it out. In our tests on six compounds, our DFT code and VASP differed by 0.01 eV per atom on average in the coupling's effect on the formation energy.", "The hull is built from a list of measured and predicted phases of these elements, in the same method. Most of those were relaxed by a learned potential and then loosely by DFT, which in a few left the potential's cell as it was.", "In our tests the cohesive energies of 22 transition metals missed by 0.4 eV per atom on average, and a compound carries its elements' errors in proportion.", "A label such as F1 counts that element's sites, in the structure's order.", "The formation energy is relative to bcc Rb, fcc Pt and F₂ molecules.", "Its two gaps alone don't show whether spin–orbit coupling has inverted the bands.", "The magnetic orders were compared without spin–orbit coupling, which is strong on Pt, and can change which is lowest.", "r²SCAN can choose the wrong magnetic order, or give one to a crystal that really has none."], "caution": "Some of these results are doubtful; see the notes after them.", "structure": {"cell": {"a": 4.96, "b": 5.032, "c": 5.157, "alpha": 97.63, "beta": 96.54, "gamma": 97.57}, "sites": [["Rb", "1a", 0, 0, 0], ["Pt", "1h", 0.5, 0.5, 0.5], ["F", "2i", 0.1809, 0.5794, 0.3078], ["F", "2i", 0.2938, 0.183, 0.5729], ["F", "2i", 0.4253, 0.709, 0.8169]], "relaxed_in": "r²SCAN", "before_relaxation": {"source": "a calculated one, made by putting other elements into a structure from the Materials Project or the Crystallography Open Database and relaxing it with the learned potential PET-OMat", "space_group": "R-3m", "cell": {"a": 7.958, "c": 7.739}, "sites": [["Rb", "3a", 0, 0, 0], ["Pt", "3b", 0, 0, 0.5], ["F", "18h", 0.1126, 0.8874, 0.6474]]}}, "values": {"formation_energy_eV_per_atom": -1.942, "energy_above_hull_meV_per_atom": 0, "cohesive_energy_eV_per_atom": 3.4, "band_gap_eV": 0.07, "gap_is_direct": false, "least_direct_gap_eV": 0.09, "density_g_per_cm3": 5.23, "volume_Å3_per_atom": 15.66, "magnetic_order": "ferromagnetic", "kind_of_order_is_decided_in_this_method": true, "net_moment_μB_per_formula_unit": 1.0, "formation_energy_with_spin_orbit_eV_per_atom": -1.983, "band_gap_with_spin_orbit_eV": 0.2, "dimensions_of_bonding": 3, "is_polar": false, "nearest_neighbours_Å": {"Pt–F": 1.88, "Rb–F": 2.9}, "neighbours": {"Rb": "12 F at 2.90 to 3.11 Å [RbF₁₂ cuboctahedron]", "Pt": "6 F (2 at 1.88, 2 at 1.89 and 2 at 1.92 Å) [PtF₆ octahedron]", "F1": "1 Pt at 1.89 Å and 2 Rb at 2.98 and 3.10 Å", "F2": "1 Pt at 1.88 Å and 2 Rb at 2.96 and 3.11 Å", "F3": "1 Pt at 1.92 Å and 2 Rb at 2.90 and 3.01 Å"}, "shortest_distances_of_other_pairs_Å": {"Rb–Pt": 3.78}, "lowest_mixture_of_other_formulas": [{"formula": "Rb2PtF6", "space_group": "P-3m1", "share_of_atoms": 0.562, "formation_energy_eV_per_atom": -2.391, "structure_is_from": "the Materials Project"}, {"formula": "PtF6", "space_group": "Pnma", "share_of_atoms": 0.438, "formation_energy_eV_per_atom": -1.229, "structure_is_from": "the Materials Project"}], "energy_above_that_mixture_meV_per_atom": -59}, "notes_on_the_results": {"notes": ["The crystal's relaxation began in space group R-3m with 8 atoms in the primitive cell, and didn't keep that symmetry.", "Another structure of this formula, one built by analogy with a form of LiPtF₆, in space group R-3, lies 24 meV per atom above the crystal.", "The band gap is indirect, from the zone-boundary point k = (0.5, −0.5, 0.5) to a point near k = (−0.11, 0.04, 0.1). Both edges of the gap belong to the minority spin. The least direct gap within one spin lies at a point near k = (0.16, −0.2, 0.5). Here k is in the reciprocal axes of the conventional cell.", "Without a U, the gap in r²SCAN of a compound with moments on an open d shell can be several times too narrow.", "Spin–orbit coupling takes its largest spin moment from 0.39 to 0.20 μB."]}, "run_times": {"relaxation_and_ground_state": ["The learned potential PET-MAD, first guess at the structure, which DFT may not use (8 atoms): 9 s on 4 vCPUs (Intel Xeon).", "Our DFT code, r²SCAN single point, 9 runs (8 atoms): from 10 s (250 k-points, light settings) to 25 s (175 k-points, spin-polarised, light settings) on 4 vCPUs (Intel Xeon), summing to 2.6 min.", "Our DFT code, r²SCAN single point, 9 runs (spin-polarised): from 8 s (8 atoms, 1,024 k-points) to 2.3 min (32 atoms, 256 k-points) on 16 vCPUs (Intel Xeon), summing to 7.7 min.", "Our DFT code, r²SCAN relaxation, 4 runs (spin-polarised): from 9 s (8 atoms, 320 k-points, 6 steps) to 5.1 min (32 atoms, 48 k-points, 16 steps) on 16 vCPUs, summing to 9.4 min.", "Our DFT code, r²SCAN single point (16 atoms, 5×5×5 k-mesh, spin-polarised, light settings): 62 s on 4 vCPUs (Intel Xeon).", "Our DFT code, r²SCAN single point with band energies, 4 runs (8 atoms, spin-polarised): from 13 s (770 k-points, bands at 15 k-points) to 61 s (770 k-points, bands at 938 k-points) on 16 vCPUs, summing to 2.3 min.", "Our DFT code, r²SCAN+SOC single point with band energies, 2 runs (8 atoms, 240 k-points): 22 s (with a search for the band edges over many further k-points) and 38 s (bands at 22 k-points) on 16 vCPUs (Intel Xeon).", "Together these used 5.7 vCPU-hours."]}}